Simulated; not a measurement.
{"formula": "Mo2Fe3Ge", "space_group": "R-3m", "property": "magnetic moments under pressure", "method": {"name": "r²SCAN, from cells of slightly less and more volume with the shape and atoms relaxed, at 0 K", "program": "dft", "known_error": "In our tests of r²SCAN on three strongly magnetic metals, the net moment's fall with pressure was within 12% of the measured one in two of them, but three times too small in YFe₂, and in 29 crystals whose d ln m/d ln V was 1 or more, another meta-GGA found no magnetic order in half, and typically differed by a factor of two in the rest."}, "notes": ["The remaining notes are on the crystal's structure and ground state.", "r²SCAN puts the magnetic metals Cr, Fe and Co too low in energy beside many of their compounds, so one that has been made can seem unstable, most of all where that element is among its competing phases.", "r²SCAN can give a metal moments that are too large, or that the real one lacks, and can choose the wrong order."], "structure": {"cell": {"a": 4.767, "c": 12.064}, "sites": [["Mo", "6c", 0, 0, 0.3751], ["Fe", "9d", 0.5, 0, 0.5], ["Ge", "3a", 0, 0, 0]], "relaxed_in": "r²SCAN", "starting_structure": "a calculated one from the Alexandria database"}, "values": {"log_moment_slope_with_log_volume": 0.99, "hydrostatic_bulk_modulus_GPa": 206}, "ground_state": {"method": "r²SCAN", "program": "dft", "energy_above_hull_meV_per_atom": 57, "magnetic_order": "ferromagnetic"}, "notes_on_the_results": {"notes": ["With 2% less and more volume (steps of 0.02 in ln V), and the shape and atoms relaxed, in the same magnetic order, the pressure changes by +4.28 and −3.97 GPa, which is a bulk modulus of 206 GPa. Each 1% of volume changes a by 0.32% and c by 0.36%.", "The integral of the spin density's size, which is 1.49 μB per atom, changes by −2.09% when squeezed and by +1.89% when stretched, so d ln m/d ln V is 0.99. The net moment changes by −0.124 and +0.099 μB per formula unit."]}, "run_times": {"this_property": ["r²SCAN relaxation in a fixed cell, 5 runs (6 atoms, 11×11×11 k-mesh, spin-polarised): from 11 s (1 step) to 16 s (3 steps) on 16 vCPUs (AMD EPYC), summing to 72 s."]}}